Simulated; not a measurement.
{"formula": "Ba4Bi3MnO12", "space_group": "Im-3m", "property": "orbital make-up of the electronic states", "method": {"name": "r²SCAN, with Löwdin's projections of the states", "program": "our DFT code", "known_error": "In our tests on 61 crystals, our DFT code and VASP agreed within 0.05 eV on a centre and 1 point on a share nine times in ten, but another choice of orbitals often changes a share by 10 to 60% of itself, and typically moves a centre by 0.1 eV, or by 0.3 for an early metal's d and 0.7 for a metal's p."}, "notes": ["Our DFT code projects the states on free atoms' orbitals, made orthogonal by Löwdin's method, and our own script averages over energy, so counts and shares are approximate.", "A shell's centre is the mean energy of the middle 80% of its filled states, over all its element's atoms, and its marks are the means around their 10% and 90% points. Its count includes its share of the bonds, so a formally empty shell has one too.", "What a shell has below the lowest energy that is counted, as in the 2s bands of N, O and F, is left out, so its count can be short.", "Energies are from the Fermi level, and states are counted down to −12 eV, or −17 for Ba 5p and Bi 6s. A shell may have gaps between its marks, so its centre is a mean and needn't be a level. Weight in a distant band can pull a mark far out, and the centre too.", "Densities of states are of both spins, and are converged to about 5%, except beside narrow peaks and in dips. Those at the Fermi level are averaged over about 0.1 eV, so beside a steep edge they take in its tail.", "The rest of the states lies in shells that aren't named, such as most elements' outer s, or in no orbital, as between the atoms. Most metals' empty p shells aren't projected on, so their neighbours' counts and shares take in part of that weight.", "The empty d shell of Ba is projected on for the shares, and not for the counts.", "The d shell of Ba is wide enough to take in part of the neighbours' states, so its weight at the Fermi level can be too high.", "These states are calculated without spin–orbit coupling, which would split Ba 5p and Bi 6p.", "The remaining notes are on the crystal's structure and ground state.", "Without a U, r²SCAN can turn an insulating oxide or halide with moments into a metal.", "r²SCAN can give a metal moments that are too large, or that the real one lacks, and can choose the wrong order."], "structure": {"cell": {"a": 8.495}, "sites": [["Ba", "8c", 0.25, 0.25, 0.25], ["Bi", "6b", 0, 0.5, 0.5], ["Mn", "2a", 0, 0, 0], ["O", "12d", 0.25, 0, 0.5], ["O", "12e", 0.2363, 0, 0]], "relaxed_in": "r²SCAN", "starting_structure": "a calculated one from the Alexandria database"}, "values": {"filled_shells": {"Ba 5p": {"electrons_per_atom": 5.9, "centre_eV": -11.99, "lower_mark_eV": -12.2, "upper_mark_eV": -11.5}, "Bi 6s": {"electrons_per_atom": 1.3, "centre_eV": -8.82, "lower_mark_eV": -11.5, "upper_mark_eV": -0.8}, "Bi 6p": {"electrons_per_atom": 1.2, "centre_eV": -5.18, "lower_mark_eV": -7.3, "upper_mark_eV": -2.5}, "Mn 3d": {"electrons_per_atom": 4.9, "centre_eV": -3.21, "lower_mark_eV": -4.8, "upper_mark_eV": -1.0}, "O 2p": {"electrons_per_atom": 5.1, "centre_eV": -2.96, "lower_mark_eV": -5.7, "upper_mark_eV": -1.3}}, "states_at_the_fermi_level_per_eV_per_atom": 0.047, "mean_states_per_eV_per_atom_in_ranges_from_the_fermi_level": {"−1.5 to 0 eV": 0.41, "−0.3 to 0 eV": 0.067, "0 to 0.3 eV": 0.068, "0 to 1.5 eV": 0.08}, "shares_at_the_fermi_level_percent": {"O 2p": 57, "Bi 6s": 24, "Mn 3d": 6, "Bi 6p": 6, "the rest": 7}, "states_at_the_fermi_level_per_eV_per_atom_of_its_element": {"Ba 5d": 0.001, "Bi 6s": 0.074, "Bi 6p": 0.018, "Mn 3d": 0.061, "O 2p": 0.044}}, "ground_state": {"method": "r²SCAN", "program": "our DFT code", "energy_above_hull_meV_per_atom": 70, "magnetic_order": "antiferromagnetic"}, "notes_on_the_results": {"notes": ["Within 1.5 eV of the Fermi level the density of states, per eV and atom and averaged over about 0.1 eV, is highest (1.48) at −1.30 eV. It stays above half of that from −1.48 to −1.12 eV. Within 1.5 eV of the Fermi level it is lowest (0.039) at −0.05 eV."]}, "run_times": {"this_property": ["Our DFT code, r²SCAN single point with density of states, 2 runs (40 atoms, 5×5×5 k-mesh, 8×8×8 k-mesh for the density of states, spin-polarised): 62 to 70 s each on 16 vCPUs (AMD EPYC).", "Of these, the runs added for the analysis of the shells (methods run: r²SCAN) used 19 vCPU-minutes.", "Of these, the runs added for the analysis of the Fermi level (methods run: r²SCAN) used 17 vCPU-minutes.", "A calculation may also rest on runs that weren't added for it."]}}